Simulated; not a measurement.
{"formula": "ScPt", "space_group": "Pm-3m", "property": "surface energy and work function", "of": {"face": "(1 1 1)", "terminations": ["Sc, with Pt at 0.95 Å beneath it as cut", "Pt, with Sc at 0.95 Å beneath it as cut"]}, "method": {"name": "r²SCAN on a slab", "program": "dft", "known_error": "In our r²SCAN tests, work functions were 0.2 eV too low on average and up to 0.7 (37 faces of 16 crystals), and five elements' mean surface energies within 21% of measurement; compounds' are untested."}, "notes": ["The surface stress is rough: in our test on one face of a metal, it went from 0.8 to 1.9 N/m with the mesh and the thickness.", "The cut breaks 32.1 Sc–Pt (2.84 Å), 16.1 Pt–Pt (3.28 Å) and 16.1 Sc–Sc (3.28 Å) bonds per nm², for the two new faces together.", "The slab's two sides differ, so its energy and stress are their means, and any pair of numbers is in the order of the terminations.", "The slab is bare and stoichiometric. A learned potential (PET-OMat) chose its cut and starting positions, from which r²SCAN relaxed it, with its middle held. A reconstruction may have been missed, and no other thickness was tried.", "The values leave out spin–orbit coupling.", "The remaining notes are on the crystal's structure and ground state.", "A real form can lie above another if it is made at high pressure or temperature. DFT can also misrank two forms, as r²SCAN puts rutile above anatase, and hcp Co above bcc."], "caution": "The crystal's structure or ground state is in some doubt; see the notes after the results.", "values": {"mean_surface_energy_J_per_m2": 1.5, "work_function_eV": [2.66, 4.27], "mean_tensile_surface_stress_averaged_over_directions_N_per_m": 2.0, "outer_atoms_move_out_from_slab_middle_A": [{"Sc": -0.11}, {"Pt": -0.37}]}, "structure": {"cell": {"a": 3.285}, "sites": [["Sc", "1a", 0, 0, 0], ["Pt", "1b", 0.5, 0.5, 0.5]], "relaxed_in": "r²SCAN", "starting_structure": "a measured one from the Crystallography Open Database", "slab": {"atoms": 16, "thickness_A": 15.2, "surface_cell": {"a": 4.65, "b": 4.65, "gamma": 60.0}}}, "ground_state": {"method": "r²SCAN", "program": "dft", "energy_above_hull_meV_per_atom": 15, "magnetic_order": "none"}, "notes_on_the_results": {"notes": ["Another cut of this face gives 1.46 J/m².", "Another cut of this face gives 1.49 J/m².", "The remaining notes are on the crystal's structure and ground state.", "The crystal lies 15 meV per atom above another structure of this formula, one from OQMD in space group Cmcm."]}, "run_times": {"this_property": ["The learned potential PET-OMat, first guess at the structure, which DFT may not use (2 atoms): 11 s on 4 vCPUs (AMD EPYC).", "The learned potential PET-OMat, screening and relaxations of candidate slabs, 3 runs (at most 112 atoms): from 20 s (1 face) to 50 s (7 faces) on 16 vCPUs (AMD EPYC), summing to 95 s.", "r²SCAN relaxation in a fixed cell, 6 runs (cell with vacuum): from 13 s (10 atoms, 121 k-points, 4 steps) to 50 s (32 atoms, 40 k-points, 5 steps) on 16 vCPUs (AMD EPYC), summing to 2.7 min.", "r²SCAN single point, 4 runs (cell with vacuum): from 21 s (14 atoms, 204 k-points) to 49 s (32 atoms, 84 k-points) on 16 vCPUs (AMD EPYC), summing to 2.2 min.", "r²SCAN single point, 7 runs: from 11 s (2 atoms, 5,780 k-points) to 52 s (4 atoms, 2,940 k-points) on 4 vCPUs (AMD EPYC), summing to 3.4 min.", "Together these used 2.0 vCPU-hours.", "These runs were for 6 cuts of its faces together."]}}